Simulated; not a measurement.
{"formula": "Ba2HfP2N6", "space_group": "R-3m", "property": "spin–orbit splittings at the band edges", "method": {"name": "r²SCAN with spin–orbit coupling", "program": "dft", "known_error": "In our tests on 11 semiconductors with no atom heavier than tellurium, r²SCAN's split-off energies were typically 5% under the measured ones (in Carrier and Wei, arXiv:cond-mat/0403409), while its gaps are usually too narrow, and its spin splittings have had only one test against measurement (Sakano et al., arXiv:1205.3005)."}, "notes": ["The bands, and so the gap, were made self-consistent with spin–orbit coupling, with no atom moved.", "The crystal has an inversion, which with time reversal keeps every level twofold, so no band's spins are split.", "The remaining notes are on the crystal's structure and ground state.", "The gap in r²SCAN is typically 20 to 30% too narrow, by our tests."], "structure": {"cell": {"a": 5.705, "c": 17.565}, "sites": [["Ba", "6c", 0, 0, 0.2169], ["Hf", "3a", 0, 0, 0], ["P", "6c", 0, 0, 0.4084], ["N", "18h", 0.1589, 0.8411, 0.5909]], "relaxed_in": "r²SCAN", "starting_structure": "a calculated one from the Alexandria database"}, "values": {"r²SCAN_gap_without_the_coupling_eV": 1.59, "r²SCAN_gap_with_the_coupling_eV": 1.59, "valence_top_at": "Γ", "conduction_bottom_at": "Γ", "valence_spin_splitting_meV": 0, "valence_spin_splitting_coefficient_α_eV_Å": 0, "conduction_spin_splitting_meV": 0, "conduction_spin_splitting_coefficient_α_eV_Å": 0}, "ground_state": {"method": "r²SCAN", "program": "dft", "energy_above_hull_meV_per_atom": 96, "magnetic_order": "none"}, "notes_on_the_results": {"notes": ["Without the coupling, neither edge is a threefold level that lies clear of the other bands, so no split-off energy is given."]}, "run_times": {"this_property": ["r²SCAN+SOC single point with band energies (11 atoms, 4×4×4 k-mesh, with a search for the band edges over many further k-points): 8 s on 16 vCPUs (AMD EPYC)."]}}